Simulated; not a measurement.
{"material": "amorphous Y₀.₆Be₀.₄O₁.₁₁N₀.₁₂ on 4H-SiC", "family": "amorphous insulators on GaN and silicon carbide", "design": {"channel": "4H-SiC", "host": "Y", "guest": "Be", "share": 0.4, "nitrogen": 0.1}, "what": "one cell of amorphous Y₀.₆Be₀.₄O₁.₁₁N₀.₁₂", "formula": "Be20Y30N6O56", "method": "Quenched from the melt with the learned potential PET-MAD, which also gave the vibrations, and relaxed with its cell in r²SCAN (our DFT code). The gap with vibrations is from one snapshot, so its difference from the gap at rest is noisy. A gap is at Γ. It passes over one filled level for every 20 anions, and up to as many empty ones that are spread over fewer than ten atoms. The optical permittivity is from r²SCAN in VASP.", "check_against_measurements": {"summary": "Barriers for holes were compared with 18 photoemission values from three groups, mostly of simple oxides on GaN. A change of insulator within one group's values was 0.63 eV off, against 1.03 eV for predicting no change, but among the metal oxides alone it was hardly better than predicting no change. Barriers for electrons failed the same check (1.6 eV off, no better than no change), and oxynitrides, the interface's own dipole and the other properties are unchecked.", "properties": {"barrier for holes": {"bar": "missed, with an error in a change of 0.63 eV, where 0.5 was allowed and predicting no change gives 1.03", "least_change_taken_as_resolved": "0.65 eV"}}, "failed": {"barrier for electrons": "an error in a change of 1.63 eV, against a bar of 0.50 and 1.60 for predicting no change"}}, "known_limit": "Against 12 measured cases on GaN and SiC, ten of this method's conduction edges were within about 0.8 eV, as often high as low. MgO's was about 3 eV too low, and that of an oxide of Al and Ti 1.5 eV too high. So a change in the barrier for electrons between insulators was no better than predicting none.", "caveats": ["By our own rule, a cell is partly crystallised if its cations' strongest Bragg peak is over half a perfect crystal's. Glassy ones have 0.15 to 0.4 of it, and some lie between.", "The hybrid's gaps of these glasses can miss those of real films by about 2 eV either way. Silica's is 9.9 eV against a measured 8.9 (Afanas'ev and Stesmans, 2000), and MgO's barriers on GaN are 2.3 eV for holes and 0.1 for electrons, against a measured 1.2 and 2.8 (Supardan and colleagues, 2019)."], "quench_ps": 13.8, "partly_crystallised": false, "density_g_cm3": 4.504, "optical_permittivity_zz": 3.785, "gap_ev": {"r2scan": 3.715, "hse06": 4.559, "dielectric_dependent_pbe0": 5.402, "dielectric_dependent_pbe0_with_vibrations": 5.241}, "cations": {"Be": {"anions_around": 3.6, "median_bond_angstrom": 1.628}, "Y": {"anions_around": 6.567, "median_bond_angstrom": 2.322}}, "largest_force_left_ev_angstrom": 0.053, "structure_from_learned_potential": {"lattice_angstrom": [[11.278, 0.0, 0.0], [0.0, 11.278, 0.0], [0.0, 0.0, 11.278]], "sites_fractional": [["N", 0.9368, 0.5828, 0.8223], ["O", 0.0112, 0.6255, 0.4156], ["Y", 0.1705, 0.5095, 0.4018], ["Y", 0.0642, 0.1633, 0.4009], ["Be", 0.359, 0.048, 0.8772], ["O", 0.697, 0.4664, 0.994], ["O", 0.1263, 0.7647, 0.6283], ["Be", 0.513, 0.9217, 0.6055], ["Be", 0.714, 0.3215, 0.9625], ["O", 0.3573, 0.6718, 0.7332], ["Be", 0.1543, 0.8073, 0.9905], ["O", 0.8242, 0.7594, 0.2992], ["Y", 0.9866, 0.3919, 0.8516], ["Be", 0.8821, 0.0093, 0.4824], ["Be", 0.6426, 0.2868, 0.1813], ["Be", 0.8463, 0.9025, 0.3274], ["Y", 0.6473, 0.0958, 0.4209], ["O", 0.9692, 0.9587, 0.3775], ["Be", 0.7536, 0.5883, 0.6368], ["O", 0.0631, 0.1934, 0.9037], ["O", 0.5944, 0.4021, 0.2229], ["O", 0.6327, 0.2988, 0.8416], ["Y", 0.3454, 0.0647, 0.4202], ["Y", 0.0494, 0.1107, 0.7095], ["O", 0.9232, 0.9885, 0.6168], ["O", 0.2727, 0.8683, 0.3674], ["O", 0.3677, 0.1893, 0.5712], ["Be", 0.8151, 0.4402, 0.0621], ["O", 0.0822, 0.9127, 0.1021], ["O", 0.6527, 0.5839, 0.7286], ["O", 0.7219, 0.2151, 0.2703], ["O", 0.1679, 0.3264, 0.7456], ["O", 0.4528, 0.9533, 0.1449], ["O", 0.0315, 0.265, 0.5721], ["Y", 0.5203, 0.228, 0.6769], ["Y", 0.7617, 0.6562, 0.8955], ["Y", 0.4631, 0.8112, 0.0001], ["O", 0.5642, 0.6497, 0.9719], ["O", 0.3641, 0.4249, 0.9299], ["O", 0.5155, 0.93, 0.3723], ["O", 0.4461, 0.1675, 0.8707], ["Be", 0.8458, 0.2314, 0.3293], ["Y", 0.7539, 0.8887, 0.6551], ["Y", 0.2568, 0.9181, 0.1819], ["N", 0.1703, 0.0568, 0.5439], ["Y", 0.0868, 0.1112, 0.083], ["Y", 0.5415, 0.4788, 0.8617], ["Y", 0.6174, 0.5807, 0.1628], ["Y", 0.9995, 0.3765, 0.1926], ["O", 0.2579, 0.0822, 0.7666], ["Y", 0.6483, 0.771, 0.4126], ["O", 0.6089, 0.7871, 0.2018], ["O", 0.1341, 0.4891, 0.5984], ["O", 0.8921, 0.3554, 0.374], ["O", 0.7944, 0.8313, 0.828], ["Be", 0.5601, 0.2154, 0.9273], ["Be", 0.4173, 0.6106, 0.3441], ["O", 0.1231, 0.8735, 0.8677], ["Be", 0.3921, 0.8384, 0.4403], ["O", 0.4135, 0.9219, 0.8567], ["N", 0.856, 0.5184, 0.1741], ["Y", 0.2541, 0.2514, 0.9033], ["O", 0.3686, 0.5101, 0.43], ["O", 0.1655, 0.3037, 0.0955], ["O", 0.7754, 0.9546, 0.2129], ["O", 0.5923, 0.0365, 0.6174], ["O", 0.1412, 0.5089, 0.9207], ["O", 0.1453, 0.3302, 0.3357], ["Y", 0.2683, 0.8535, 0.7381], ["O", 0.5825, 0.8023, 0.6033], ["Be", 0.0455, 0.6098, 0.9141], ["Y", 0.832, 0.2944, 0.5806], ["Y", 0.2823, 0.4916, 0.1011], ["Y", 0.9407, 0.8738, 0.9458], ["O", 0.8972, 0.062, 0.965], ["O", 0.421, 0.5937, 0.2085], ["Be", 0.2293, 0.2695, 0.2335], ["Y", 0.7868, 0.1162, 0.1138], ["O", 0.4462, 0.7154, 0.4268], ["Be", 0.9142, 0.19, 0.9079], ["O", 0.1258, 0.5417, 0.2087], ["Be", 0.2722, 0.1129, 0.6328], ["O", 0.8899, 0.2321, 0.7654], ["O", 0.9515, 0.1803, 0.2238], ["O", 0.833, 0.4853, 0.5886], ["Be", 0.1156, 0.3556, 0.6242], ["Y", 0.1101, 0.8793, 0.4805], ["O", 0.6384, 0.577, 0.3896], ["Be", 0.5301, 0.8953, 0.2393], ["O", 0.7628, 0.9324, 0.4511], ["N", 0.8643, 0.312, 0.0021], ["Y", 0.4896, 0.3634, 0.3721], ["O", 0.6335, 0.274, 0.5239], ["O", 0.4869, 0.1702, 0.3303], ["Y", 0.266, 0.5041, 0.7624], ["O", 0.3546, 0.3343, 0.2134], ["Y", 0.9889, 0.6321, 0.6267], ["O", 0.4462, 0.4355, 0.6918], ["O", 0.8506, 0.1451, 0.4475], ["O", 0.2816, 0.7779, 0.0414], ["Y", 0.4862, 0.62, 0.602], ["Y", 0.9719, 0.6784, 0.1838], ["Be", 0.7524, 0.8179, 0.1774], ["O", 0.0513, 0.7086, 0.0061], ["O", 0.8039, 0.7052, 0.5784], ["O", 0.8156, 0.7607, 0.0641], ["Y", 0.8303, 0.5395, 0.3887], ["O", 0.2842, 0.0829, 0.0084], ["N", 0.2299, 0.1143, 0.2559], ["N", 0.6151, 0.2169, 0.0573], ["O", 0.3815, 0.909, 0.5665], ["Y", 0.4247, 0.1571, 0.1404]]}, "structure_after_r2scan": {"lattice_angstrom": [[11.308, -0.043, 0.089], [-0.043, 11.422, -0.105], [0.089, -0.105, 10.927]], "sites_fractional": [["N", 0.9436, 0.5777, 0.8281], ["O", 0.9926, 0.6122, 0.4114], ["Y", 0.1595, 0.504, 0.4069], ["Y", 0.0686, 0.1603, 0.4087], ["Be", 0.3672, 0.0535, 0.8648], ["O", 0.7025, 0.4687, 0.9898], ["O", 0.1328, 0.7546, 0.6184], ["Be", 0.4919, 0.9238, 0.6454], ["Be", 0.7176, 0.3263, 0.9631], ["O", 0.3654, 0.6889, 0.7619], ["Be", 0.1318, 0.8353, 0.973], ["O", 0.8242, 0.7608, 0.3024], ["Y", 0.999, 0.3932, 0.8522], ["Be", 0.8806, 0.0062, 0.484], ["Be", 0.6493, 0.3004, 0.2008], ["Be", 0.8526, 0.9007, 0.3177], ["Y", 0.6464, 0.0985, 0.43], ["O", 0.9702, 0.9558, 0.376], ["Be", 0.7347, 0.5909, 0.6114], ["O", 0.0674, 0.1985, 0.9063], ["O", 0.6148, 0.4191, 0.2632], ["O", 0.6375, 0.2985, 0.8374], ["Y", 0.3491, 0.0535, 0.4174], ["Y", 0.0433, 0.0812, 0.7311], ["O", 0.9143, 0.9839, 0.6212], ["O", 0.2754, 0.8597, 0.3514], ["O", 0.3617, 0.1961, 0.5607], ["Be", 0.8204, 0.4427, 0.0585], ["O", 0.0871, 0.9176, 0.0961], ["O", 0.6443, 0.5757, 0.7239], ["O", 0.7268, 0.2155, 0.2782], ["O", 0.1812, 0.3383, 0.7539], ["O", 0.4655, 0.9345, 0.1154], ["O", 0.0402, 0.264, 0.5811], ["Y", 0.5157, 0.2196, 0.6788], ["Y", 0.7633, 0.6584, 0.8648], ["Y", 0.4578, 0.803, 0.9373], ["O", 0.5615, 0.6458, 0.9593], ["O", 0.3644, 0.4241, 0.9285], ["O", 0.5096, 0.9264, 0.36], ["O", 0.4532, 0.1704, 0.8827], ["Be", 0.8529, 0.2233, 0.3348], ["Y", 0.7457, 0.8984, 0.674], ["Y", 0.2683, 0.9174, 0.1575], ["N", 0.1686, 0.0457, 0.5489], ["Y", 0.0906, 0.1076, 0.0819], ["Y", 0.5427, 0.4738, 0.8542], ["Y", 0.6185, 0.589, 0.1395], ["Y", 0.0017, 0.3688, 0.192], ["O", 0.2652, 0.0927, 0.7659], ["Y", 0.6463, 0.7809, 0.4186], ["O", 0.6167, 0.7783, 0.2093], ["O", 0.1304, 0.4887, 0.6066], ["O", 0.9017, 0.346, 0.3787], ["O", 0.7594, 0.8516, 0.8593], ["Be", 0.5676, 0.2232, 0.9312], ["Be", 0.409, 0.6095, 0.3343], ["O", 0.0849, 0.9073, 0.8505], ["Be", 0.3937, 0.8331, 0.4317], ["O", 0.4331, 0.939, 0.803], ["N", 0.861, 0.5088, 0.179], ["Y", 0.2585, 0.2517, 0.9046], ["O", 0.3567, 0.5102, 0.4156], ["O", 0.1738, 0.2982, 0.0968], ["O", 0.8036, 0.939, 0.1771], ["O", 0.5782, 0.0424, 0.6213], ["O", 0.1425, 0.5164, 0.9375], ["O", 0.1521, 0.3241, 0.3369], ["Y", 0.2527, 0.8565, 0.7384], ["O", 0.5773, 0.8116, 0.6201], ["Be", 0.0458, 0.6141, 0.9226], ["Y", 0.8389, 0.2949, 0.5902], ["Y", 0.2833, 0.4811, 0.105], ["Y", 0.9087, 0.8785, 0.9807], ["O", 0.8985, 0.0691, 0.9612], ["O", 0.424, 0.5935, 0.1947], ["Be", 0.2364, 0.2617, 0.233], ["Y", 0.7863, 0.1232, 0.112], ["O", 0.4514, 0.7106, 0.4189], ["Be", 0.9166, 0.1978, 0.9106], ["O", 0.1248, 0.537, 0.2096], ["Be", 0.2651, 0.1214, 0.6288], ["O", 0.8925, 0.2296, 0.7699], ["O", 0.9535, 0.1748, 0.2247], ["O", 0.8334, 0.4871, 0.5872], ["Be", 0.1247, 0.3545, 0.6302], ["Y", 0.1138, 0.8733, 0.4707], ["O", 0.6583, 0.5984, 0.4824], ["Be", 0.5304, 0.8829, 0.2241], ["O", 0.7594, 0.9376, 0.444], ["N", 0.8668, 0.3135, 0.0051], ["Y", 0.472, 0.3528, 0.3855], ["O", 0.6336, 0.2724, 0.5318], ["O", 0.4922, 0.1643, 0.328], ["Y", 0.2663, 0.5164, 0.769], ["O", 0.3652, 0.3246, 0.2109], ["Y", 0.98, 0.6289, 0.6286], ["O", 0.4362, 0.4486, 0.6841], ["O", 0.8543, 0.1425, 0.4555], ["O", 0.2712, 0.8132, 0.9745], ["Y", 0.4891, 0.6285, 0.6051], ["Y", 0.9703, 0.6656, 0.1918], ["Be", 0.7552, 0.8023, 0.176], ["O", 0.0452, 0.7246, 0.0034], ["O", 0.8072, 0.7156, 0.6395], ["O", 0.8033, 0.7252, 0.0649], ["Y", 0.812, 0.5126, 0.3828], ["O", 0.2908, 0.0727, 0.0023], ["N", 0.2376, 0.1081, 0.2523], ["N", 0.6192, 0.2355, 0.0655], ["O", 0.3749, 0.8989, 0.5637], ["Y", 0.4337, 0.1508, 0.1334]]}, "run_times": ["r²SCAN and HSE06 on the channel's crystal in our DFT code (8 atoms): 8 s on 16 vCPUs (Intel Xeon).", "melt, quench and vibrations of the glass with PET-MAD, 6 runs (112 atoms): 2,120 to 2,527 s each on 4 vCPUs (AMD EPYC).", "r²SCAN relaxation of the glass in our DFT code, 6 runs (112 atoms): 269 to 665 s each on 16 vCPUs (Intel Xeon).", "levels of the glass in our DFT code, once with HSE06 and twice with dielectric-dependent PBE0, 6 runs (112 atoms): 243 to 644 s each on 16 vCPUs (Intel Xeon).", "melt and quench of the insulator on the channel with PET-MAD, 10 runs (287 atoms): 723 to 2,411 s each on 16 vCPUs (AMD EPYC, Intel Xeon).", "r²SCAN relaxation of the stack in our DFT code, 10 runs (383 atoms): 186 to 291 s each on 16 vCPUs (Intel Xeon)."]}